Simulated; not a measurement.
{"formula": "CaMnGa3", "space_group": "I-4m2", "property": "orbital make-up of the electronic states", "method": {"name": "r²SCAN, with Löwdin's projections of the states", "program": "our DFT code", "known_error": "In our tests on 61 crystals, our DFT code and VASP agreed within 0.05 eV on a centre and 1 point on a share nine times in ten, but another choice of orbitals often changes a share by 10 to 60% of itself, and typically moves a centre by 0.1 eV, or by 0.3 for an early metal's d and 0.7 for a metal's p."}, "notes": ["Our DFT code projects the states on free atoms' orbitals, made orthogonal by Löwdin's method, and our own script averages over energy, so counts and shares are approximate.", "A shell's centre is the mean energy of the middle 80% of its filled states, over all its element's atoms, and its marks are the means around their 10% and 90% points. Its count includes its share of the bonds, so a formally empty shell has one too.", "Energies are from the Fermi level, and states are counted down to −12 eV, or −17 for Ga 4s and Ga 4p. A shell may have gaps between its marks, so its centre is a mean and needn't be a level. Weight in a distant band can pull a mark far out, and the centre too.", "Densities of states are of both spins, and are converged to about 5%, except beside narrow peaks and in dips. Those at the Fermi level are averaged over about 0.1 eV, so beside a steep edge they take in its tail.", "The rest of the states lies in shells that aren't named, such as most elements' outer s, or in no orbital, as between the atoms. Most metals' empty p shells aren't projected on, so their neighbours' counts and shares take in part of that weight.", "The empty d shell of Ca is projected on for the shares, and not for the counts.", "The d shell of Ca is wide enough to take in part of the neighbours' states, so its weight at the Fermi level can be too high.", "The remaining notes are on the crystal's structure and ground state.", "r²SCAN can give a metal moments that are too large, or that the real one lacks, and can choose the wrong order."], "structure": {"cell": {"a": 4.174, "c": 11.072}, "sites": [["Ca", "2a", 0, 0, 0], ["Mn", "2c", 0, 0.5, 0.25], ["Ga", "2d", 0, 0.5, 0.75], ["Ga", "4e", 0, 0, 0.3875]], "relaxed_in": "r²SCAN", "starting_structure": "a calculated one from the Alexandria database"}, "values": {"filled_shells": {"Mn 3d": {"electrons_per_atom": 5.5, "centre_eV": -3.2, "lower_mark_eV": -4.3, "upper_mark_eV": -1.3}, "Ga 4s": {"electrons_per_atom": 1.1, "centre_eV": -6.97, "lower_mark_eV": -9.6, "upper_mark_eV": -2.6}, "Ga 4p": {"electrons_per_atom": 2.6, "centre_eV": -3.03, "lower_mark_eV": -7.5, "upper_mark_eV": -0.8}}, "states_at_the_fermi_level_per_eV_per_atom": 0.28, "mean_states_per_eV_per_atom_in_ranges_from_the_fermi_level": {"−1.5 to 0 eV": 0.45, "−0.3 to 0 eV": 0.26, "0 to 0.3 eV": 0.36, "0 to 1.5 eV": 0.41}, "shares_at_the_fermi_level_percent": {"Ga 4p": 41, "Mn 3d": 31, "Ca 3d": 13, "Ga 4s": 7, "the rest": 8}, "states_at_the_fermi_level_per_eV_per_atom_of_its_element": {"Ca 3d": 0.18, "Mn 3d": 0.43, "Ga 4s": 0.033, "Ga 4p": 0.19}}, "ground_state": {"method": "r²SCAN", "program": "our DFT code", "energy_above_hull_meV_per_atom": 28, "magnetic_order": "antiferromagnetic"}, "notes_on_the_results": {"notes": ["Within 1.5 eV of the Fermi level the density of states, per eV and atom and averaged over about 0.1 eV, is highest (0.74) at the upper end of that range. Within 1.5 eV of the Fermi level it is lowest (0.24) at −0.15 eV."]}, "run_times": {"this_property": ["Our DFT code, r²SCAN single point with density of states, 2 runs (10 atoms, 324 k-points, 1,536-point k-mesh for the density of states, spin-polarised): 73 s to 2.5 min each on 16 vCPUs.", "Of these, the runs added for the analysis of the shells (methods run: r²SCAN) used 41 vCPU-minutes.", "Of these, the runs added for the analysis of the Fermi level (methods run: r²SCAN) used 19 vCPU-minutes.", "A calculation may also rest on runs that weren't added for it."]}}